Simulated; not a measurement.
{"formula": "TaNi4Al5", "space_group": "P4/mmm", "property": "Bader charges", "method": {"name": "r²SCAN, with Bader's analysis of the density", "program": "our DFT code", "known_error": "In our tests on over 100 crystals, our DFT code's and VASP's mean charges of an element differed by 0.01 e in the median, and by about 0.3 e at most, in perchlorates, where our DFT code's match a calculation with all the electrons."}, "notes": ["Sites are numbered by element in the order of the structure's list, and are given only where an element's atoms differ by 0.05 e or more.", "A Bader charge is not an oxidation state: in a salt it's usually smaller, and in an alloy it also counts how the atoms share the space.", "Our own script averages the atoms' charges, and gives any maximum of the density on a bond between two like atoms of a non-metal or metalloid to those atoms.", "Electrons between the atoms, as in an electride, count as an atom's unless the density has a maximum there.", "The values leave out spin–orbit coupling."], "values": {"mean_charges_e": {"Ta": -0.26, "Ni": -1.94, "Al": 1.6}, "charges_of_unlike_sites_e": {"Ni1": -2.0, "Ni2": -1.87, "Al1": 1.89, "Al2": 1.18, "Al3": 1.88}, "mean_basin_volumes_Å3": {"Ta": 19.7, "Ni": 18.0, "Al": 7.0}}, "structure": {"cell": {"a": 2.859, "c": 15.495}, "sites": [["Ta", "1a", 0, 0, 0], ["Ni", "2g", 0, 0, 0.2218], ["Ni", "2g", 0, 0, 0.4077], ["Al", "1d", 0.5, 0.5, 0.5], ["Al", "2h", 0.5, 0.5, 0.1305], ["Al", "2h", 0.5, 0.5, 0.3146]], "relaxed_in": "r²SCAN", "starting_structure": "a calculated one from the Alexandria database"}, "ground_state": {"method": "r²SCAN", "program": "our DFT code", "energy_above_hull_meV_per_atom": 28, "magnetic_order": "none"}, "run_times": {"this_property": ["Our DFT code, r²SCAN single point with Bader charges (10 atoms, 676 k-points): 33 s on 4 vCPUs (AMD EPYC)."]}}